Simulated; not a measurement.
{"formula": "Sr2AuGa", "space_group": "P2_1/m", "property": "plasma frequency and Fermi velocity", "method": {"name": "r²SCAN", "program": "The DFT code and BoltzTraP2 26.3.1", "known_error": "In our tests on 28 metals, its plasma frequencies missed the measured ones by 13% in the median and were mostly too high, most of all in the magnets Fe and FeSn, at 1.7 and 2.6 times the measured."}, "notes": ["BoltzTraP2 interpolated the bands from 1744 irreducible k-points. The sums over the Fermi surface are at 300 K, without spin–orbit coupling. The plasma frequency is Drude's, unscreened. All electrons are taken to have one mean free path λ, which isn't calculated. Correlations that make electrons heavier are left out."], "values": {"plasma_frequency_eV": 2.84, "rms_fermi_velocity_1e5_m_per_s": 3.93, "resistivity_times_mean_free_path_1e-16_ohm_m2": 27.7, "lowest_plasma_frequency_eV": 1.5, "highest_plasma_frequency_eV": 4.38, "resistivity_times_mean_free_path_along_best_axis_1e-16_ohm_m2": 12.9, "resistivity_times_mean_free_path_along_worst_axis_1e-16_ohm_m2": 79.1}, "structure": {"cell": {"a": 6.004, "b": 4.679, "c": 8.965, "beta": 104.8}, "sites": [["Sr", "2e", 0.2107, 0.25, 0.4273], ["Sr", "2e", 0.7187, 0.25, 0.9286], ["Au", "2e", 0.1696, 0.25, 0.7773], ["Ga", "2e", 0.6612, 0.25, 0.2764]], "relaxed_in": "r²SCAN", "starting_structure": "a calculated one from the Alexandria database"}, "ground_state": {"method": "r²SCAN", "program": "dft", "energy_above_hull_meV_per_atom": 50, "magnetic_order": "none"}, "notes_on_the_results": {"notes": ["The plasma frequency is 4.38 eV along b, 1.68 at 23° from [101] and 1.50 along [10−1], with a root mean square of 2.84. On their own k-mesh, these sums have 0.61 states per eV and atom at the Fermi level.", "The resistivity times λ is 12.9 × 10⁻¹⁶ Ω m² along b, 55.3 at 5° from [101] and 79.1 at 18° from [10−1], with a harmonic mean of 27.7."]}, "run_times": {"this_property": ["r²SCAN single point with band energies, 7 runs (8 atoms, 200 k-points): from 11 s (bands at 248 k-points) to 36 s (bands at 1,744 k-points) on 16 vCPUs (AMD EPYC), summing to 2.0 min.", "BoltzTraP2, band interpolation and Boltzmann transport, 4 runs (8 atoms, 5 bands): from 2 s (95 irreducible k-points) to 16 s (1,744 irreducible k-points) on 4 vCPUs (AMD EPYC), summing to 25 s.", "Together these used 34 vCPU-minutes."]}}